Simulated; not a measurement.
{"formula": "MnRhVO6", "space_group": "P-31c", "property": "magnetic ordering temperature, exchange couplings and magnons", "method": {"name": "r²SCAN+U (U = 1.7 eV on Mn and 1 eV on V) fit to collinear orders' energies, with a classical Monte Carlo", "program": "The DFT code and UppASD 6.0.2", "known_error": "On oxides and fluorides with a U it was mostly too low, and came within a quarter of the measured ordering temperature for 7 of 9 in our first test but only 1 of 11 in a second, where it gave 0.1 to 2 times the measured one, and it was far too high for a ferromagnetic iodide."}, "notes": ["These values belong to the calculated collinear order, which may well not be the real one, and another order would have others.", "The couplings are from the energies of collinear orders, with the relaxed crystal held. 11 runs were made, in cells of up to 36 atoms. The k-meshes have 54 to 144 points.", "The model leaves out anisotropy, which can hold a collinear order against a small gain.", "The Curie–Weiss temperature is much rougher than an ordering temperature, and can have the wrong sign where couplings compete.", "A coupling's neighbours are the number of such pairs that an atom of its first site has, on average.", "With the same couplings, quantum spins S would have mean-field and Curie–Weiss temperatures (S + 1)/S times as large as these classical ones.", "With a U the couplings and magnons may still be too strong. Classical spins order too low, which can hide that in the temperature.", "The remaining notes are on the crystal's structure and ground state.", "In our tests on oxides, the gap in r²SCAN with a U missed measured ones by 0.5 eV on average, and was about as often too wide as too narrow.", "r²SCAN+U can choose the wrong magnetic order, or give one to a crystal that really has none."], "caution": "Some of these results are doubtful; see the notes after them.", "values": {"neel_temperature_K": null, "mean_field_temperature_K": null, "curie_weiss_temperature_K": -57, "model_keeps_the_order": false, "magnon_bandwidth_meV": null, "mean_spins_with_what_they_induce_μB": {"Mn": 3.0}, "chief_couplings": [{"pair": "Mn–Mn", "distance_Å": 4.34, "neighbours": 2, "spins": "opposed", "J_meV": -5.22}, {"pair": "Mn–Mn", "distance_Å": 4.77, "neighbours": 6, "spins": "67% opposed", "J_meV": -0.85}, {"pair": "Mn–Mn", "distance_Å": 6.45, "neighbours": 6, "spins": "33% opposed", "J_meV": 0.15}]}, "structure": {"cell": {"a": 4.768, "c": 8.678}, "sites": [["Mn", "2b", 0, 0, 0], ["Rh", "2c", "1/3", "2/3", 0.25], ["V", "2d", "2/3", "1/3", 0.25], ["O", "12i", 0.0207, 0.3384, 0.6242]], "relaxed_in": "r²SCAN+U (U = 1.7 eV on Mn and 1 eV on V)", "starting_structure": "a calculated one from the Alexandria database"}, "ground_state": {"method": "r²SCAN+U", "program": "dft", "energy_above_hull_meV_per_atom": 86, "magnetic_order": "antiferromagnetic"}, "notes_on_the_results": {"notes": ["They are fitted to E = −Σ J e·e over pairs of unit vectors, so a positive J favours parallel spins. There are 4 couplings, out to 8.7 Å, which take in those of longer bonds. Of the couplings, 1 is too small to tell from none, and taken as none. The fit has no separate term for 2 bonds within that reach, the shortest at 6.45 Å, so their couplings are either missing or taken in by others. The fit misses the energies by 0.04 meV per spin, where those energies span 14 meV per spin.", "All of one atom's couplings add up to: Mn +12.4 meV. In such a sum each counts as positive where it favours this order. In the model, parallel spins lie 14 meV per spin above this order, with the structure held.", "Cooled in UppASD, the model ends in a spiral or canted state, 0.50 meV per spin below this order. That gain is 7.4% of the cooled state's energy. In that state the Mn–Mn pairs at 4.77 Å that are parallel in this order have a mean cosine of −0.50, and the Mn–Mn pairs at 4.77 Å that are opposed in this order have a mean cosine of −0.50.", "In a classical Monte Carlo (UppASD) the cooled state orders at 24 K, against 52 K in mean field. Since that state isn't the collinear order that was calculated, neither of its temperatures is given as a value."]}, "run_times": {"this_property": ["r²SCAN+U single point, 10 runs (spin-polarised): from 7 s (36 atoms, 75 k-points) to 46 s (36 atoms, 60 k-points) on 16 vCPUs, summing to 4.5 min.", "r²SCAN+U single point (18 atoms, 144 k-points, spin-polarised): 30 s on 4 vCPUs (Intel Xeon).", "UppASD, classical Heisenberg Monte Carlo temperature scan with the model's ground state (4 spins and 28 couplings per cell, supercells of some thousands of spins): 38 s on 16 vCPUs (AMD EPYC).", "Together these used 84 vCPU-minutes."]}}